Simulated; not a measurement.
{"conductor": "NiSi2 (fluorite)", "grain_boundary": "asymmetric 61.9° boundary (1 -5 5)/(-7 -1 1) (Σ17)", "series": ["Asymmetric high-angle grain boundaries in NiSi2 (fluorite)", "The asymmetric 61.9° boundary (1 -5 5)/(-7 -1 1) (Σ17) in cubic conductors"], "method_of_the_energies": "Plane-wave PAW DFT in our DFT code, at 0 K, without vibrations or spin–orbit coupling. The periodic cell has 252 atoms, and two boundaries about 16 Å apart, which an inversion makes alike. r²SCAN relaxed its atoms (to 0.015 eV/Å, on a coarser mesh, and without the program's test for saddles) and its third vector. The energies are single points on a mesh of 20 k-points in the whole zone, in a single layer along the normal, with a Gaussian smearing of 0.15 eV extrapolated to none, and with the search for lower electronic states on. Those in PBEsol and RPBE are on r²SCAN's structures, scaled evenly to each method's own bulk volume. The plane waves fade out smoothly around 480 eV in r²SCAN, 450 eV in PBEsol and 450 eV in RPBE. The boundary's energy is the excess over the perfect crystal, on the same k-points in the plane, so that much of their error cancels.", "method_of_the_resistance": "Landauer transmission at zero bias between two semi-infinite perfect crystals, from plane-wave PAW DFT in our DFT code, in r²SCAN, PBEsol and LAK (the meta-GGA of Lebeda, Aschebrock and Kümmel), all on one structure. The junction's potential comes from a slab of 368 atoms, with about 15 Å or more of each crystal, k-points that span 38 Å or more, a Gaussian smearing of 0.1 eV and no search for lower electronic states. Each crystal's potential comes from a bulk run of its own. The plane waves fade out smoothly around 480 eV in r²SCAN, 360 eV in PBEsol and 570 eV in LAK. The conductance per area, G, is averaged over the electrons' energies at 300 K, with the atoms at rest, and is summed over 50 inequivalent k-points in r²SCAN, on a fixed mesh of 12×8. With G₁ and G₂ the perfect crystals' ballistic conductances, the specific resistance is 1/G − (1/G₁ + 1/G₂)/2, a formula that takes the arriving electrons' directions to be randomised. 1 fΩ m² is 10⁻¹⁵ Ω m². The junction is one boundary of the periodic cell, cut midway to the next on each side, and not relaxed again. The program's second, refined self-consistent run was left out.", "structure_found_by": "Learned potentials only proposed the structures. 4 independent searches, and one more from their best, made 10,037 trials on the learned PET-MAD-XS, many with annealing, that varied the grains' slide and the boundary's number of atoms, and exchanged unlike atoms, at the crystal's own composition. The learned PET-MAD ranked the best, and another learned potential annealed the lowest again. r²SCAN relaxed 21 candidates, and this is the lowest that ended soundly, as the relaxation's mesh ranked them. No larger repeat was tried, and the search kept the boundary to a layer about 10 Å thick.", "tests": "These tests began from our usual meshes, which have a single layer of k-points along the normal. We tested one randomly drawn high-angle boundary in each of nine conductors, in r²SCAN. Grains about 1.7 times as thick changed the energy by at most 3%. Outside MoSi2, they changed the resistance by 4% in Cu and by under 2% in the rest. In six, 18 Å of each crystal in place of 11, and a finer sum over k-points, each changed the resistance by under 1%. MoSi2's changed by 7% with a longer slab and by 2% with a finer sum. Searches twice as long, from other seeds, changed the energy by at most 1.9% for eight boundaries in elemental metals and eight in compounds, but two of their resistances by 5 and 9%. For one boundary each in CoAl, RhAl, IrAl, NiSi and NiSi2, 22 Å of each crystal in place of 15 changed the resistance by at most 0.4%, though a crystal's potential had strayed by up to 0.5 eV. On 15 ordered grain boundaries in 11 conductors, 25 Å of each crystal in the slab changed the resistance by at most 0.5%. As a second code, SIESTA with TBtrans repeated 21 of our smaller general boundaries and faults in PBEsol, on the same structures and by the same formula. Of those, 9 had guests, and all were drawn at random. Our DFT code's whole resistance differed from SIESTA's by a median 0.9%, and by at most 19%.", "lab_check": "We found no usable measurement of the resistance of a boundary or fault in such a compound. On elemental metals' clean boundaries this method missed its lab check, as in earlier studies, since real polycrystals resisted up to several times as much. These energies haven't been compared with measurements.", "geometry": {"chosen": "At random, from the boundaries with unlike planes on the two sides that fit a small periodic cell, are turned by over 15° and lie over 10° from a symmetric one, leaving out those near Σ3 to Σ11. It stands for a general boundary, but isn't a draw from a real film's.", "lower grain": {"plane": "(1 -5 5)", "along_x": "[0 -1 -1]"}, "upper grain": {"plane": "(-7 -1 1)", "along_x": "[0 -1 -1]"}, "disorientation_deg": 61.9, "that_smallest_equivalent_rotation's_axis_from_the_boundary's_normal_deg": 37, "sigma": 17, "largest_strain_of_either_grain_in_the_plane_percent": 0.0, "r²SCAN_lattice_constants_A": [5.386, 5.386, 5.386]}, "doubts": ["Some of these results are doubtful; see the notes after them."], "energy_J_m2": {"r²SCAN": 0.85, "PBEsol": 0.78, "RPBE": 0.7}, "resistance": {"r²SCAN": {"specific_resistance_fOhm_m2": 3.83, "conductance_per_fOhm_m2": 0.1751, "perfect_crystal's_ballistic_conductance_per_fOhm_m2": {"lower grain": 0.542, "upper grain": 0.521}, "percent_of_channels_reflected": {"lower grain": 67.7, "upper grain": 66.4}, "percent_that_must_reflect_for_want_of_a_channel_at_the_same_wavevector_of_this_cell": {"lower grain": 10.0, "upper grain": 6.0}, "change_in_the_resistance_on_every_other_k_point_percent": 2.5}, "PBEsol": {"specific_resistance_fOhm_m2": 3.1, "conductance_per_fOhm_m2": 0.2058, "perfect_crystal's_ballistic_conductance_per_fOhm_m2": {"lower grain": 0.58, "upper grain": 0.557}, "percent_of_channels_reflected": {"lower grain": 64.5, "upper grain": 63.1}, "percent_that_must_reflect_for_want_of_a_channel_at_the_same_wavevector_of_this_cell": {"lower grain": 9.0, "upper grain": 5.0}, "change_in_the_resistance_on_every_other_k_point_percent": -1.4}, "LAK": {"specific_resistance_fOhm_m2": 4.23, "conductance_per_fOhm_m2": 0.1619, "perfect_crystal's_ballistic_conductance_per_fOhm_m2": {"lower grain": 0.528, "upper grain": 0.503}, "percent_of_channels_reflected": {"lower grain": 69.3, "upper grain": 67.8}, "percent_that_must_reflect_for_want_of_a_channel_at_the_same_wavevector_of_this_cell": {"lower grain": 11.0, "upper grain": 6.0}, "change_in_the_resistance_on_every_other_k_point_percent": 4.3}}, "its_range_across_methods_as_percent_of_their_mean": 30.5, "resistivity_that_one_such_boundary_across_a_line_every_10_nm_would_add_uOhm_cm": {"r²SCAN": 38.3, "PBEsol": 31.0, "LAK": 42.3}, "resistance_over_that_of_a_wall_that_scatters_every_electron_at_random": {"r²SCAN": 2.0, "PBEsol": 1.8, "LAK": 2.2}, "copper_by_the_same_methods": {"of": "the same boundary", "specific_resistance_fOhm_m2": {"r²SCAN": 0.145, "PBEsol": 0.145, "LAK": 0.148}, "this_one's_over_that": {"r²SCAN": 26, "PBEsol": 21, "LAK": 29}}, "another_form_of_this_boundary": {"about": "In r²SCAN, the next form, as the relaxation's mesh ranked them.", "energy_J_m2": 0.87, "specific_resistance_fOhm_m2": 3.65}, "the_boundary": {"about": "In r²SCAN, against the perfect crystal with as many atoms. An atom is disturbed if its dozen or so nearest neighbours lie, as a root mean square, over 0.23 Å from their places on either side, where one of the wrong element counts as missing.", "repeat's_area_A2": 103.6, "excess_volume_A3_per_A2": 0.2, "disturbed_atoms_per_nm2": 52.1, "thickness_of_their_layer_A": 6.6, "change_in_pairs_within_2.51_A_per_nm2": {"Si–Si": 13.5, "Si–Ni": -15.4, "Ni–Ni": 0.0}, "shortest_distances_A": {"Si–Si": {"here": 2.37, "in_the_bulk": 2.69}, "Si–Ni": {"here": 2.26, "in_the_bulk": 2.33}, "Ni–Ni": {"here": 2.55, "in_the_bulk": 3.81}}, "roomiest_hole's_distance_to_its_atoms_A": {"here": 2.32, "in_the_bulk": 2.33}}, "structure": {"repeat_in_the_plane_A": [[7.6171, 0.0, 0.0], [1.9043, 13.5992, 0.0]], "lower_crystal": {"fills_the_heights_below_A": -0.094, "vectors_A": [[-3.8086, 0.0, 0.0], [-1.9043, -13.5992, 0.0], [0.0, 5.333, 0.7542]], "atoms_A": [["Ni", 4.761, 6.8, 0.0], ["Si", 2.856, 8.133, 0.189], ["Si", -0.952, 10.799, 0.566]]}, "atoms_between_A": [["Ni", 4.761, 6.8, 0.0], ["Ni", 0.952, 6.8, 0.0], ["Si", 2.859, 8.124, 0.158], ["Si", 6.668, 8.124, 0.157], ["Si", 2.85, 10.785, 0.533], ["Si", 6.658, 10.785, 0.533], ["Ni", 4.747, 12.122, 0.748], ["Ni", 8.555, 12.122, 0.748], ["Si", 6.652, 13.467, 0.938], ["Si", 2.844, 13.467, 0.938], ["Si", 4.76, 2.55, 1.333], ["Si", 0.951, 2.55, 1.333], ["Ni", 2.86, 3.884, 1.552], ["Ni", 6.668, 3.884, 1.552], ["Si", 0.954, 5.212, 1.722], ["Si", 4.762, 5.212, 1.722], ["Si", 4.772, 7.849, 2.077], ["Si", 8.58, 7.849, 2.077], ["Ni", 2.874, 9.173, 2.217], ["Ni", 6.683, 9.173, 2.217], ["Si", 8.589, 10.502, 2.414], ["Si", 4.78, 10.502, 2.414], ["Si", 4.739, 13.213, 2.808], ["Si", 8.548, 13.213, 2.808], ["Ni", 0.911, 0.953, 2.999], ["Ni", 4.72, 0.953, 2.999], ["Si", 2.814, 2.28, 3.25], ["Si", 6.623, 2.28, 3.25], ["Si", 2.85, 4.935, 3.64], ["Si", 6.659, 4.935, 3.64], ["Ni", 4.781, 6.27, 3.798], ["Ni", 0.972, 6.27, 3.798], ["Si", 6.677, 7.611, 3.967], ["Si", 2.869, 7.611, 3.967], ["Si", 2.889, 10.266, 4.28], ["Si", 6.698, 10.266, 4.28], ["Ni", 4.793, 11.584, 4.445], ["Ni", 8.602, 11.584, 4.445], ["Si", 6.712, 12.905, 4.645], ["Si", 2.904, 12.905, 4.645], ["Si", 4.697, 1.994, 5.11], ["Si", 0.888, 1.994, 5.11], ["Ni", 6.551, 3.344, 5.338], ["Ni", 2.742, 3.344, 5.338], ["Si", 4.604, 4.69, 5.54], ["Si", 0.795, 4.69, 5.54], ["Si", 8.508, 7.354, 5.873], ["Si", 4.699, 7.354, 5.873], ["Ni", 6.703, 8.728, 5.982], ["Ni", 2.894, 8.728, 5.982], ["Si", 8.671, 10.055, 6.205], ["Si", 4.863, 10.055, 6.205], ["Si", 8.769, 12.625, 6.554], ["Si", 4.96, 12.625, 6.553], ["Ni", 4.951, 0.314, 6.663], ["Ni", 1.143, 0.315, 6.663], ["Si", 6.764, 1.647, 6.926], ["Si", 2.956, 1.647, 6.926], ["Si", 2.367, 4.45, 7.458], ["Si", 6.176, 4.45, 7.458], ["Ni", 8.03, 5.791, 7.539], ["Ni", 4.222, 5.791, 7.539], ["Si", 2.405, 7.191, 7.796], ["Si", 6.214, 7.191, 7.796], ["Si", 3.292, 9.769, 8.102], ["Si", 7.101, 9.77, 8.102], ["Ni", 8.986, 11.095, 8.272], ["Ni", 5.177, 11.095, 8.272], ["Si", 7.121, 12.498, 8.529], ["Si", 3.313, 12.498, 8.529], ["Si", 3.965, 1.332, 9.049], ["Si", 7.773, 1.332, 9.049], ["Si", 5.672, 2.988, 9.363], ["Si", 1.863, 2.988, 9.363], ["Ni", 1.719, 8.851, 9.436], ["Ni", 5.528, 8.851, 9.436], ["Si", 3.769, 5.19, 9.784], ["Si", 7.577, 5.19, 9.784], ["Ni", 5.445, 12.878, 10.07], ["Ni", 9.254, 12.878, 10.07], ["Si", 5.603, 6.758, 10.288], ["Si", 1.794, 6.758, 10.288], ["Si", 3.627, 8.782, 10.679], ["Si", 7.436, 8.782, 10.679], ["Ni", 3.681, 3.071, 10.772], ["Ni", 7.489, 3.072, 10.772], ["Si", 5.449, 10.683, 10.856], ["Si", 1.641, 10.683, 10.856], ["Si", 7.363, 12.619, 11.322], ["Si", 3.554, 12.619, 11.322], ["Ni", 3.685, 6.68, 11.668], ["Ni", 7.493, 6.68, 11.668], ["Si", 3.591, 0.885, 11.679], ["Si", 7.399, 0.885, 11.68], ["Si", 1.757, 2.783, 12.082], ["Si", 5.566, 2.783, 12.082], ["Ni", 7.373, 10.482, 12.268], ["Ni", 3.564, 10.482, 12.268], ["Si", 3.646, 4.568, 12.527], ["Si", 7.455, 4.568, 12.527], ["Si", 5.578, 6.446, 12.915], ["Si", 1.77, 6.446, 12.915], ["Ni", 1.694, 0.649, 13.039], ["Ni", 5.503, 0.649, 13.039], ["Si", 3.626, 8.356, 13.233], ["Si", 7.434, 8.356, 13.233], ["Si", 5.484, 10.215, 13.554], ["Si", 1.675, 10.215, 13.554], ["Ni", 1.735, 4.326, 13.855], ["Ni", 5.543, 4.326, 13.856], ["Si", 3.594, 12.097, 13.919], ["Si", 7.403, 12.097, 13.919], ["Si", 7.409, 0.371, 14.328], ["Si", 3.601, 0.371, 14.328], ["Ni", 5.53, 8.089, 14.551], ["Ni", 1.722, 8.089, 14.551], ["Si", 1.709, 2.21, 14.739], ["Si", 5.517, 2.21, 14.739], ["Si", 7.445, 4.088, 15.135], ["Si", 3.637, 4.088, 15.136], ["Ni", 1.692, 11.827, 15.247], ["Ni", 5.501, 11.827, 15.247], ["Si", 1.73, 5.957, 15.509], ["Si", 5.538, 5.957, 15.509], ["Si", 7.431, 7.825, 15.866], ["Si", 3.623, 7.825, 15.866], ["Ni", 7.425, 1.963, 16.035], ["Ni", 3.616, 1.964, 16.035]], "upper_crystal": {"fills_the_heights_above_A": 16.13, "vectors_A": [[-3.8086, 0.0, 0.0], [1.9042, -13.5992, 0.0], [0.0, 3.7331, 0.7542]], "atoms_A": [["Ni", 9.329, 15.563, 16.035], ["Si", 7.425, 15.829, 14.715], ["Si", 3.616, 16.363, 12.076]]}}, "notes_on_the_results": {"doubts": ["In PBEsol: a crystal's potential in the slab strays from its bulk's by over 0.15 eV somewhere, so the slab may be too short."]}, "run_times": ["r²SCAN relaxation of the bulk, in our DFT code (3 atoms): 10 s on 16 vCPUs (AMD EPYC).", "search for the boundary's low forms, on the learned potentials PET-MAD-XS and PET-MAD, 5 runs: 5,475 to 5,844 s each on 32 vCPUs (AMD EPYC).", "anneals by molecular dynamics, and relaxations with a learned potential, and not DFT, 3 runs (246 to 258 atoms): 352 to 546 s each on one shared H100.", "r²SCAN relaxation of a form of the boundary, in our DFT code, 21 runs (246 to 258 atoms): 11 to 18 s each on one H200.", "r²SCAN single points of the grains' perfect crystals, in our DFT code, 2 runs (3 atoms): 8 to 12 s each on one H200.", "r²SCAN single point of the bicrystal, in our DFT code, 2 runs (252 atoms): 61 to 68 s each on one H200.", "PBEsol relaxation of the bulk, in our DFT code (3 atoms): 11 s on one H200.", "PBEsol single point of the bicrystal, in our DFT code (252 atoms): 23 s on one H200.", "PBEsol single points of the grains' perfect crystals, in our DFT code (3 atoms): 15 s on one H200.", "RPBE relaxation of the bulk, in our DFT code (3 atoms): 7 s on one H200.", "RPBE single point of the bicrystal, in our DFT code (252 atoms): 32 s on one H200.", "RPBE single points of the grains' perfect crystals, in our DFT code (3 atoms): 10 s on one H200.", "r²SCAN transmission in our DFT code, 2 runs (368 atoms): 124 to 157 s each on one H200.", "PBEsol transmission in our DFT code (368 atoms): 107 s on one H200.", "LAK transmission in our DFT code (368 atoms): 197 s on one H200."]}